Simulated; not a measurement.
{"material": "amorphous SiO₂/largely crystalline HfO₂ with an oxide layer of 75% Sr and 25% V", "family": "dipole layers between amorphous silica and largely crystalline hafnia", "design": {"dopant": "V", "codopant": "Sr", "share": 75}, "added_cations_1e14_per_cm2": {"Sr": 5.44, "V": 1.81}, "method": "Learned potentials made this structure. NEP89 quenched the two films, and PET-MAD relaxed them, and then, with every mass set to 25 u, melted the middle of the stack at 5000 K, held it at 3200 K for 4.5 ps, cooled it to 1400 K in 9 ps and then to 100 K, and relaxed it. r²SCAN at 500 eV (PAW, Γ point, dipole correction) then relaxed it for up to 12 steps, towards 0.12 eV/Å. Atoms tagged 0 stayed where the potentials put them, and those tagged 2 moved as one body. The undoped stacks' and crystalline oxides' values were calculated beforehand in the DFT code, with the same PAW files. A threshold shift is the vacuum step of a blank, which is the same stack with a layer of HfO₂, less this stack's.", "check_against_measurements": "This method missed its check: for six elements, differences between mean shifts were 0.32 V off, where 0.25 was allowed and predicting no change gives 0.44. That supports a large change's direction, and not its size. The other quantities are unchecked. Measured with Sr alone, in other stacks: the most negative of five caps of unknown dose (Kirsch et al., Applied Physics Letters, 2008), whose shifts were 0.25 to 0.6 V in size (Sivasubramani et al., VLSI Symposium 2007). No measured shift was compared for V.", "limits": "There is no silicon channel, gate metal or fixed charge, and the layer was put at the interface by hand. The potentials have no explicit long-range electrostatics. PET-MAD's energies favour large dipoles more than r²SCAN's do, so it probably exaggerates differences between layers. The slab's free faces can set its gap. The melt's height is fixed by an assumed volume for each oxide, which the added thickness mostly repeats.", "note": "This is one small glass. Its step scatters from glass to glass by 0.6 to 1.2 V, depending on the layer, so only the mean of many is a prediction. A state's shares are as the DFT code divides it among the atoms, and another division would give other shares.", "zero_of_the_shifts": "The blank only adds HfO₂ to HfO₂, which should shift nothing, yet its vacuum step lies 0.26 ± 0.05 V from that of the stack with no layer, for an unknown cause. So the zero of these shifts is unsure by about that much, and those from the blank were mostly more negative than the measured ones.", "threshold_shift_of_all_cells_V": {"mean": -0.966, "standard_error": 0.083, "cells": 128, "mean_from_the_stack_with_no_layer": -0.702}, "r2SCAN": {"vacuum_step_hafnia_less_silica_eV": -1.535, "slab_gap_eV": 2.028, "highest_filled_state_shares": {"O": 0.95, "Si": 0.0, "Hf": 0.02, "Sr": 0.03, "V": 0.0}, "lowest_empty_state_shares": {"O": 0.27, "Si": 0.0, "Hf": 0.04, "Sr": 0.01, "V": 0.68}, "threshold_shift_V": -0.16, "largest_force_left_eV_per_angstrom": 0.099, "dopants": {"Sr": {"effective_coordination_number": 5.07, "oxygen_bond_angstrom": 2.526, "share_of_its_oxygens_on_Si": 0.16, "share_of_its_oxygens_on_Hf": 0.84}, "V": {"effective_coordination_number": 3.72, "oxygen_bond_angstrom": 1.717, "share_of_its_oxygens_on_Si": 0.0, "share_of_its_oxygens_on_Hf": 0.75}}, "Si_O_Si_bridges": 48, "oxygens_on_one_Si": 2, "O_O_bonds": 0}, "structure_from_the_learned_potentials": {"cell_angstrom": [10.5, 10.5, 29.0], "elements": "O O O O O Si Si O O O O O O O Si O O Si O O O Si Si Si Si O O Si O O O Si O Si O O O O O O O Si O O O Si O Si O O Si Si O O Si O Si O O Si Si O O O Si O Si O O Si O Si O O O O Hf Hf O Hf Hf O O O O O O O O Hf O O Hf Hf O Hf O Hf Hf O O O Hf O Hf Hf O Hf O Hf O O O O Hf O Hf Hf O Hf O Hf O Hf O O O O O O O O O O O O O O O Hf Hf Hf O O O O Sr Sr O O O O Sr Sr O O O V O Sr V Sr O", "tags": "0001000011000001111000010111010011111001001001101011111011010011100111102112122122111112222121222111112112221121221212221112111222121122212121121111111111111111111", "positions_angstrom": [[8.595, 2.858, 5.049], [7.49, 2.323, 7.36], [4.572, 2.184, 7.644], [4.339, 6.368, 11.973], [8.938, 7.068, 8.301], [7.246, 3.088, 5.95], [4.482, 1.883, 6.055], [7.182, 4.684, 6.233], [7.204, 1.473, 13.293], [4.71, 0.143, 9.323], [0.291, 10.341, 7.714], [3.583, 8.041, 5.597], [9.866, 8.601, 6.008], [5.073, 6.066, 6.162], [10.054, 2.414, 5.652], [10.011, 4.539, 11.348], [1.803, 5.899, 11.843], [4.766, 1.784, 9.268], [3.564, 2.259, 10.266], [5.875, 2.416, 5.371], [7.478, 7.368, 6.199], [3.532, 6.531, 6.201], [8.811, 2.454, 8.282], [4.432, 7.983, 11.691], [6.568, 6.095, 6.736], [8.784, 3.772, 9.173], [2.239, 9.725, 10.112], [3.491, 2.201, 11.998], [2.935, 6.519, 7.722], [3.387, 5.069, 9.841], [10.207, 0.818, 5.314], [3.209, 9.513, 6.185], [3.299, 3.851, 12.198], [9.955, 8.697, 11.464], [0.702, 9.353, 12.285], [2.305, 0.987, 12.017], [9.039, 1.157, 9.215], [2.65, 5.409, 5.388], [6.499, 6.269, 8.357], [6.172, 2.195, 9.971], [4.184, 0.282, 5.81], [2.167, 3.931, 5.929], [0.933, 5.689, 9.382], [8.343, 9.506, 7.826], [10.048, 2.59, 7.262], [7.675, 6.777, 9.352], [5.118, 1.825, 12.208], [9.527, 10.202, 8.724], [7.816, 5.669, 10.545], [0.786, 3.398, 5.225], [3.257, 5.245, 11.444], [2.134, 9.942, 11.702], [9.906, 9.39, 10.036], [4.308, 8.212, 10.084], [0.464, 5.781, 10.93], [2.064, 4.099, 7.563], [3.622, 9.478, 9.289], [3.231, 8.886, 12.374], [1.741, 9.798, 5.59], [8.538, 4.202, 10.696], [8.673, 8.107, 7.032], [3.147, 9.31, 7.787], [10.15, 7.126, 11.274], [5.903, 8.442, 12.257], [7.162, 9.112, 11.431], [3.262, 2.797, 5.524], [2.335, 5.307, 8.634], [7.321, 8.166, 10.116], [7.038, 0.162, 11.126], [6.713, 1.751, 11.588], [8.57, 8.924, 12.304], [0.245, 10.005, 6.124], [3.929, 2.735, 23.884], [10.438, 2.86, 20.279], [2.118, 4.69, 18.732], [1.488, 2.734, 23.945], [9.179, 1.163, 19.806], [2.637, 4.483, 23.519], [9.137, 7.983, 21.93], [5.439, 2.01, 14.333], [0.049, 6.233, 22.42], [9.178, 9.738, 23.88], [5.027, 0.483, 18.225], [4.762, 6.278, 20.175], [2.694, 2.399, 19.459], [5.191, 9.699, 20.365], [1.577, 6.22, 16.222], [9.177, 2.738, 23.883], [6.736, 2.736, 23.937], [2.636, 0.983, 23.518], [6.417, 0.986, 22.119], [10.293, 6.162, 20.24], [7.883, 4.485, 23.511], [3.854, 4.352, 19.746], [1.488, 9.732, 23.943], [0.05, 2.735, 22.414], [9.14, 0.992, 21.927], [1.128, 2.834, 18.328], [3.97, 0.895, 19.864], [4.901, 4.738, 18.1], [9.977, 7.675, 18.041], [5.6, 3.96, 14.5], [2.636, 7.982, 23.52], [7.206, 8.28, 18.986], [0.938, 6.232, 18.021], [5.298, 6.236, 22.41], [6.413, 4.486, 22.12], [7.884, 7.984, 23.512], [2.937, 9.471, 16.443], [2.869, 0.873, 15.471], [3.889, 0.986, 21.933], [6.648, 9.663, 16.684], [6.737, 6.236, 23.936], [3.93, 9.738, 23.89], [9.017, 7.806, 19.777], [3.888, 7.989, 21.933], [3.727, 8.204, 19.826], [7.886, 0.986, 23.51], [1.165, 0.984, 22.129], [0.052, 9.733, 22.413], [2.164, 7.465, 18.919], [8.94, 4.485, 19.827], [5.064, 2.76, 20.257], [5.299, 2.735, 22.411], [1.08, 0.15, 14.904], [7.511, 4.802, 17.579], [7.606, 0.364, 18.82], [1.163, 4.486, 22.133], [1.49, 6.233, 23.951], [3.932, 6.236, 23.887], [9.915, 9.682, 20.191], [6.737, 9.736, 23.938], [6.205, 6.976, 16.414], [2.635, 9.944, 19.754], [9.134, 4.491, 21.928], [3.886, 4.489, 21.93], [9.178, 6.235, 23.892], [4.852, 8.217, 18.145], [1.165, 7.98, 22.131], [4.774, 8.727, 15.981], [5.298, 9.736, 22.414], [6.167, 6.444, 18.286], [7.944, 2.806, 19.666], [6.414, 7.986, 22.121], [7.71, 6.05, 19.769], [10.397, 1.232, 18.24], [1.022, 9.604, 18.01], [1.852, 8.007, 14.586], [8.475, 2.7, 16.124], [1.922, 2.412, 16.591], [4.568, 2.134, 16.168], [10.099, 4.406, 17.92], [3.529, 4.414, 15.891], [6.297, 2.588, 17.832], [7.8, 3.091, 11.58], [8.843, 5.276, 15.232], [3.395, 2.085, 13.821], [8.77, 4.312, 16.543], [4.165, 7.368, 14.732], [9.394, 1.126, 14.426], [6.378, 9.789, 18.321], [6.36, 6.117, 14.19], [4.7, 10.409, 14.804]]}, "structure_after_r2SCAN": {"cell_angstrom": [10.5, 10.5, 29.0], "elements": "O O O O O Si Si O O O O O O O Si O O Si O O O Si Si Si Si O O Si O O O Si O Si O O O O O O O Si O O O Si O Si O O Si Si O O Si O Si O O Si Si O O O Si O Si O O Si O Si O O O O Hf Hf O Hf Hf O O O O O O O O Hf O O Hf Hf O Hf O Hf Hf O O O Hf O Hf Hf O Hf O Hf O O O O Hf O Hf Hf O Hf O Hf O Hf O O O O O O O O O O O O O O O Hf Hf Hf O O O O Sr Sr O O O O Sr Sr O O O V O Sr V Sr O", "tags": "0001000011000001111000010111010011111001001001101011111011010011100111102112122122111112222121222111112112221121221212221112111222121122212121121111111111111111111", "positions_angstrom": [[8.595, 2.858, 5.049], [7.49, 2.323, 7.36], [4.572, 2.184, 7.644], [4.4, 6.396, 11.911], [8.938, 7.068, 8.301], [7.246, 3.088, 5.95], [4.482, 1.883, 6.055], [7.182, 4.684, 6.233], [7.409, 1.435, 13.175], [4.758, 0.144, 9.298], [0.291, 10.341, 7.714], [3.583, 8.041, 5.597], [9.866, 8.601, 6.008], [5.073, 6.066, 6.162], [10.054, 2.414, 5.652], [10.062, 4.559, 11.334], [1.876, 5.844, 11.856], [4.837, 1.783, 9.243], [3.668, 2.275, 10.263], [5.875, 2.416, 5.371], [7.478, 7.368, 6.199], [3.532, 6.531, 6.201], [8.811, 2.454, 8.282], [4.467, 8.014, 11.674], [6.568, 6.095, 6.736], [8.83, 3.804, 9.131], [2.27, 9.798, 10.105], [3.644, 2.222, 11.987], [2.935, 6.519, 7.722], [3.408, 5.049, 9.813], [10.207, 0.818, 5.314], [3.209, 9.513, 6.185], [3.484, 3.875, 12.186], [9.999, 8.725, 11.466], [0.711, 9.485, 12.257], [2.412, 1.041, 12.026], [9.06, 1.164, 9.219], [2.65, 5.409, 5.388], [6.499, 6.269, 8.357], [6.268, 2.189, 9.89], [4.184, 0.282, 5.81], [2.167, 3.931, 5.929], [0.96, 5.736, 9.395], [8.343, 9.506, 7.826], [10.048, 2.59, 7.262], [7.681, 6.778, 9.34], [5.274, 1.808, 12.141], [9.527, 10.202, 8.724], [7.872, 5.693, 10.542], [0.786, 3.398, 5.225], [3.34, 5.248, 11.413], [2.18, 10.009, 11.694], [9.916, 9.359, 10.014], [4.311, 8.235, 10.07], [0.528, 5.801, 10.955], [2.064, 4.099, 7.563], [3.644, 9.506, 9.278], [3.246, 8.908, 12.351], [1.741, 9.798, 5.59], [8.603, 4.23, 10.655], [8.673, 8.107, 7.032], [3.147, 9.31, 7.787], [10.264, 7.158, 11.356], [5.932, 8.499, 12.222], [7.204, 9.123, 11.391], [3.262, 2.797, 5.524], [2.335, 5.307, 8.634], [7.323, 8.158, 10.095], [7.132, 0.154, 11.012], [6.844, 1.736, 11.496], [8.596, 8.908, 12.281], [0.245, 10.005, 6.124], [4.228, 2.755, 23.71], [10.745, 2.874, 20.116], [2.375, 4.715, 18.656], [1.786, 2.754, 23.77], [9.473, 1.178, 19.632], [2.936, 4.504, 23.345], [9.436, 8.003, 21.756], [5.692, 2.017, 14.222], [0.347, 6.253, 22.246], [9.477, 9.759, 23.706], [5.315, 0.497, 18.045], [5.076, 6.294, 20.01], [3.021, 2.406, 19.219], [5.507, 9.717, 20.183], [1.851, 6.186, 16.097], [9.476, 2.758, 23.709], [7.035, 2.756, 23.763], [2.935, 1.003, 23.344], [6.716, 1.006, 21.945], [10.592, 6.188, 20.07], [8.182, 4.505, 23.337], [4.154, 4.371, 19.568], [1.786, 9.752, 23.769], [0.349, 2.755, 22.24], [9.438, 1.012, 21.752], [1.409, 2.873, 18.17], [4.271, 0.916, 19.69], [5.169, 4.773, 17.918], [10.266, 7.697, 17.875], [5.868, 3.971, 14.347], [2.935, 8.002, 23.346], [7.502, 8.289, 18.81], [1.227, 6.245, 17.896], [5.597, 6.256, 22.236], [6.712, 4.506, 21.946], [8.182, 8.005, 23.338], [3.226, 9.47, 16.332], [3.137, 0.884, 15.391], [4.188, 1.006, 21.758], [6.938, 9.666, 16.538], [7.036, 6.256, 23.762], [4.229, 9.758, 23.716], [9.304, 7.826, 19.601], [4.187, 8.01, 21.759], [4.027, 8.219, 19.654], [8.185, 1.006, 23.336], [1.464, 1.005, 21.954], [0.351, 9.753, 22.239], [2.468, 7.494, 18.742], [9.257, 4.499, 19.666], [5.367, 2.779, 20.085], [5.598, 2.755, 22.237], [1.338, 0.138, 14.866], [7.773, 4.83, 17.338], [7.891, 0.387, 18.658], [1.462, 4.506, 21.959], [1.788, 6.253, 23.777], [4.231, 6.256, 23.713], [10.214, 9.7, 20.02], [7.036, 9.756, 23.764], [6.496, 7.01, 16.227], [2.947, 9.961, 19.591], [9.433, 4.511, 21.754], [4.184, 4.51, 21.756], [9.477, 6.255, 23.717], [5.147, 8.228, 17.975], [1.464, 8.0, 21.957], [5.046, 8.739, 15.82], [5.597, 9.756, 22.24], [6.462, 6.461, 18.097], [8.258, 2.835, 19.477], [6.713, 8.007, 21.947], [8.02, 6.05, 19.554], [10.688, 1.256, 18.082], [1.297, 9.627, 17.861], [2.056, 8.034, 14.547], [8.769, 2.722, 15.935], [2.181, 2.458, 16.435], [4.835, 2.156, 16.062], [10.375, 4.429, 17.743], [3.782, 4.424, 15.668], [6.588, 2.616, 17.67], [7.865, 3.108, 11.505], [9.135, 5.295, 15.027], [3.609, 2.113, 13.774], [9.056, 4.338, 16.344], [4.389, 7.398, 14.586], [9.687, 1.136, 14.243], [6.662, 9.803, 18.166], [6.636, 6.117, 14.016], [4.962, 10.433, 14.683]]}, "run_times": ["melt and quench of 2 cells with the learned potential PET-MAD, 64 runs (163 atoms): 2,560 to 5,248 s each on 4 vCPUs (AMD EPYC, Intel Xeon).", "r²SCAN relaxation, 128 runs (163 atoms): 107 to 1,574 s each on 16 vCPUs (AMD EPYC, Intel Xeon).", "HSE06 single point, 4 runs (163 atoms): 439 to 1,027 s each on 16 vCPUs (AMD EPYC, Intel Xeon)."]}